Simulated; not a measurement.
{"molecule": "W(tBu)F5", "what": "How (tert-butyl)pentafluorotungsten ionises, takes up an electron and breaks into ions, in the gas", "formula": "C4H9F5W", "ligands": {"tBu": "tert-butyl"}, "about": "Each species is calculated as one molecule in vacuum, in its lowest form found. Molecules are chosen to fill series, and some have never been made.", "series": ["The ions of WF5X, in the gas", "Ions by the loss of X from WF5X, in the gas", "Ions by the loss of F from WF5X, in the gas"], "method": {"program": "PySCF 2.15.1, with density fitting. Our own code converges most of its orbitals, by direct minimisation, moves the atoms, and does some of its sums in a faster order.", "structures": "Relaxed in ωB97X-D3(BJ) and def2-TZVP (def2-SVP on C and H past 12 atoms), with core potentials beyond Kr, and with diffuse s and p functions for an anion. Differences of its forces gave the harmonic vibrations. Hirshfeld's charges and spins rest on spherical, spin-restricted Hartree–Fock atoms in their ground configurations, with fractional fillings.", "search": "A neutral's shapes, conformers and spins were searched with the learned potential OrbMol-v2, and then with DFT. Each ion was relaxed in its likely spins, first in def2-SVP, from the neutral's structure, from forms that the potential proposed and, with up to 8 atoms, from stretched and bent ones. It's the lowest form that any start reached, even if its bonds changed. Other isomers weren't searched for, and may lie lower.", "energies": "Differences of single points on those structures, with all electrons and scalar relativity (X2C), in x2c-TZVPPall with diffuse s, p and d functions (on H, x2c-TZVPall with a diffuse s). Each electronic state is the lowest found in ωB97X-D3(BJ), and the other methods start from it. Open shells are unrestricted, and so is a singlet where that was found to lower it. The main method is ωB97M-V, whose VV10 term is added after convergence, and B2GP-PLYP is a double hybrid. Each species has the spin that is lowest in ωB97M-V, unless all three other functionals put another lower. PBE0, and r²SCAN more so, tend to spread a hole or an extra electron too widely, which makes such ions too stable. An anion counts only if it holds its electron, in ωB97M-V and at its own structure, since the energy of one that doesn't depends on the basis.", "shared_terms": "Every method's value includes the same spin–orbit shift, from two-component X2C with Boettger's screening, in a split-valence basis, with 30% exact and 70% non-collinear Slater exchange, whose spin part is scaled where a transition metal's spin would otherwise change. In tests that scaling itself lowered a state by up to 0.14 eV (2% of an ionisation energy), and which states had it isn't recorded. The shift can also miss much of a degenerate level's lowering, which matters most in small radicals of heavy metals. Adiabatic values and thresholds are for 0 K, with the same unscaled zero-point energies. Vertical ones have none. An affinity is positive where the anion lies below the neutral.", "neutrals_whose_search_was_refined_in_PBE0-D3(BJ)_in_dft": ["W(tBu)F5", "WF5", "tBu"]}, "checks_against_measurements": ["On 24 measured vertical ionisation energies of transition metals' compounds (d⁰ and d¹⁰ halides and oxides, metallocenes and two carbonyls), ωB97M-V is off by a mean of 0.22 eV (2.3%), which passes the limit of 5% that was set beforehand, as do its trends. It had no case like this one, so this counts as unchecked.", "On 23 measured adiabatic ionisation energies of transition metals' compounds (small oxides, carbonyls, Cp compounds and three monofluorides), ωB97M-V is off by a mean of 0.22 eV (2.9%), which passes the limit of 5% that was set beforehand, as do its trends. It had no case like this one, so this counts as unchecked.", "On 36 measured adiabatic electron affinities of transition metals' compounds (mostly oxides and carbonyls, with only two halides), ωB97M-V is off by a mean of 0.20 eV (9.8%), which passes the limit of 12% that was set beforehand, as do its trends. It had no case like this one, so this counts as unchecked.", "On 14 measured vertical detachment energies (two thirds of them of metal halides' closed-shell anions), ωB97M-V is off by a mean of 0.13 eV (2.7%), but that is too few to judge. It gave no value for 1 more. Its mean signed error is -2.0%, and its largest is 0.22 eV. Its differences between related molecules are 17% off, and 5 of the 5 that are clearly not zero have the right sign. The other methods' mean errors are PBE0-D3(BJ) 11.1% on 14, r²SCAN-D4 15.0% on 14, B2GP-PLYP-D3(BJ) 5.4% on 14, CCSD(T) 1.2% on 14.", "On 16 measured thresholds of dissociative ionisation (of halomethanes, three hydrides and three carbonyls), ωB97M-V is off by a mean of 0.25 eV (2.1%), which passes the limit of 3% that was set beforehand, as do its trends. It had no case like this one, so this counts as unchecked.", "Vertical affinities and the other thresholds have no check of their own."], "check_of_the_search": "120 of these molecules, of up to 25 atoms, were drawn at random and calculated again from other starts, with twice the search. Of 63 main-group ones, 59 kept their ionisation energies and adiabatic affinity within 0.05 eV (about 0.5% of an ionisation energy), and in 1 a value changed by over 0.2 eV or only one search found the ion. Of 57 with a transition metal, 54 kept their ionisation energies and adiabatic affinity within 0.05 eV (about 0.5% of an ionisation energy), and in none a value changed by over 0.2 eV or only one search found the ion.", "check_in_a_second_code": "Psi4 1.11 repeated ωB97M-V's single points for 56 small molecules drawn at random, from its own first guess and with no search for the electronic state. Of 99 adiabatic ionisation energies and affinities, 88 agree within 0.02 eV (about 0.2% of an ionisation energy, or 1% of an affinity), and 9 differ by over 0.1 eV. In 8 of those Psi4's total energies are the higher, as they would be if it stopped in a higher state. The median difference is 0.3 meV. ", "ionisation": {"vertical_ionisation_energy": {"eV": {"ωB97M-V": 10.32, "PBE0-D3(BJ)": 10.14, "r²SCAN-D4": 9.88, "B2GP-PLYP-D3(BJ)": 10.28}, "agreement": "They agree on its sign, and span 0.44 eV (4% of ωB97M-V's).", "of_which_eV": {"spin–orbit": 0.01}}, "adiabatic_ionisation_energy": {"the_ion_is": "loosely held pieces", "eV": {"ωB97M-V": 7.93, "PBE0-D3(BJ)": 8.08, "r²SCAN-D4": 8.24, "B2GP-PLYP-D3(BJ)": 8.21}, "agreement": "They agree on its sign, and span 0.31 eV (4% of ωB97M-V's).", "of_which_eV": {"zero-point": -0.13, "spin–orbit": -0.05}}, "the_ion's_relaxation_from_the_neutral's_structure_in_ωB97M-V_eV": -2.2, "the_orbital_that_is_emptied_in_ωB97M-V": {"percent_on": {"C 2p": 45, "W 5d": 21, "H 1s": 15, "F 2p": 12}, "rms_radius_Å": 1.9, "without_that_electron_it_is_a": "doublet"}, "notes": ["W(tBu)F5⁺ has 1 stretched or broken W–C bond (3.98 Å). Without the long bond, its pieces are WF5 (Hirshfeld charge +0.18) and C4H9 (Hirshfeld charge +0.82).", "A spectrum is unlikely to show the adiabatic value, since that form is so unlike the neutral, and a barrier may lie between them."]}, "attachment": {"vertical_electron_affinity": {"eV": {"ωB97M-V": 2.33, "PBE0-D3(BJ)": 2.14, "r²SCAN-D4": 1.85, "B2GP-PLYP-D3(BJ)": 2.13}, "agreement": "They agree on its sign, and span 0.48 eV (21% of ωB97M-V's).", "of_which_eV": {"spin–orbit": 0.04}}, "adiabatic_electron_affinity": {"eV": {"ωB97M-V": 2.9, "PBE0-D3(BJ)": 2.65, "r²SCAN-D4": 2.39, "B2GP-PLYP-D3(BJ)": 2.7}, "agreement": "They agree on its sign, and span 0.51 eV (18% of ωB97M-V's).", "of_which_eV": {"zero-point": 0.09, "spin–orbit": 0.06}}, "anion's_vertical_detachment_energy": {"eV": {"ωB97M-V": 3.48, "PBE0-D3(BJ)": 3.24, "r²SCAN-D4": 2.89, "B2GP-PLYP-D3(BJ)": 3.23}, "agreement": "They agree on its sign, and span 0.59 eV (17% of ωB97M-V's).", "of_which_eV": {"spin–orbit": 0.07}}, "the_ion's_relaxation_from_the_neutral's_structure_in_ωB97M-V_eV": -0.46, "the_extra_electron's_orbital_in_the_relaxed_anion_in_ωB97M-V": {"percent_on": {"W 5d": 71, "F 2p": 21, "beyond the free atoms' filled and partly filled shells": 5}, "rms_radius_Å": 1.4, "without_that_electron_it_is_a": "singlet"}}, "breaking": {"a_threshold_is": "The least energy that an electron has to bring, for two parts at rest in their lowest forms. An ion can appear later than that, since no barrier or rate of breaking is calculated, and attachment happens only at the molecule's resonances, which aren't calculated either. A negative threshold means that the step gives out energy. To break a bond into neutrals or an ion pair, an electron usually has to excite the molecule first, which can take several eV more than the energy given. Only the breaks that are listed were calculated, and another, such as one within a ligand or the loss of H2 or HX, may need less.", "breaks": [{"parts": [{"species": "WF5", "name": "tungsten pentafluoride", "spins": {"WF5": "doublet", "WF5⁺": "singlet", "WF5⁻": "triplet"}, "in_ωB97M-V_eV": {"adiabatic ionisation energy": 9.18, "adiabatic electron affinity": 2.35}}, {"species": "tBu", "name": "tert-butyl radical", "spins": {"tBu": "doublet", "tBu⁺": "singlet", "tBu⁻": "singlet"}, "in_ωB97M-V_eV": {"adiabatic ionisation energy": 6.61, "adiabatic electron affinity": -0.14}}], "thresholds": [{"bond dissociation energy at 0 K": "W(tBu)F5 → WF5 + tBu", "eV": {"ωB97M-V": 1.66, "PBE0-D3(BJ)": 1.65, "r²SCAN-D4": 1.84, "B2GP-PLYP-D3(BJ)": 1.88}, "agreement": "They agree on its sign, and span 0.23 eV (14% of ωB97M-V's).", "of_which_eV": {"zero-point": -0.2, "spin–orbit": -0.09}}, {"dissociative ionisation": "e⁻ + W(tBu)F5 → WF5⁺ + tBu + 2 e⁻", "eV": {"ωB97M-V": 10.85, "PBE0-D3(BJ)": 10.66, "r²SCAN-D4": 10.54, "B2GP-PLYP-D3(BJ)": 10.87}, "agreement": "They agree on its sign, and span 0.33 eV (3% of ωB97M-V's).", "of_which_eV": {"zero-point": -0.14, "spin–orbit": -0.01}, "dissociation_energy_of_W(tBu)F5⁺_into_these_in_ωB97M-V_eV": 2.91}, {"dissociative ionisation": "e⁻ + W(tBu)F5 → WF5 + tBu⁺ + 2 e⁻", "eV": {"ωB97M-V": 8.28, "PBE0-D3(BJ)": 8.4, "r²SCAN-D4": 8.62, "B2GP-PLYP-D3(BJ)": 8.59}, "agreement": "They agree on its sign, and span 0.34 eV (4% of ωB97M-V's).", "of_which_eV": {"zero-point": -0.19, "spin–orbit": -0.09}, "dissociation_energy_of_W(tBu)F5⁺_into_these_in_ωB97M-V_eV": 0.35}, {"dissociative attachment": "e⁻ + W(tBu)F5 → WF5⁻ + tBu", "eV": {"ωB97M-V": -0.68, "PBE0-D3(BJ)": -0.59, "r²SCAN-D4": -0.29, "B2GP-PLYP-D3(BJ)": -0.4}, "agreement": "They agree on its sign, and span 0.39 eV (57% of ωB97M-V's).", "of_which_eV": {"zero-point": -0.23, "spin–orbit": -0.03}, "dissociation_energy_of_W(tBu)F5⁻_into_these_in_ωB97M-V_eV": 2.22}, {"dissociative attachment": "e⁻ + W(tBu)F5 → WF5 + tBu⁻", "eV": {"ωB97M-V": 1.8, "PBE0-D3(BJ)": 1.9, "r²SCAN-D4": 2.07, "B2GP-PLYP-D3(BJ)": 2.02}, "agreement": "They agree on its sign, and span 0.27 eV (15% of ωB97M-V's).", "of_which_eV": {"zero-point": -0.26, "spin–orbit": -0.09}, "dissociation_energy_of_W(tBu)F5⁻_into_these_in_ωB97M-V_eV": 4.7}, {"ion pair": "e⁻ + W(tBu)F5 → WF5⁻ + tBu⁺ + e⁻", "eV": {"ωB97M-V": 5.93, "PBE0-D3(BJ)": 6.15, "r²SCAN-D4": 6.49, "B2GP-PLYP-D3(BJ)": 6.32}, "agreement": "They agree on its sign, and span 0.56 eV (9% of ωB97M-V's).", "of_which_eV": {"zero-point": -0.22, "spin–orbit": -0.03}}]}, {"parts": [{"species": "W(tBu)F4", "name": "(tert-butyl)tetrafluorotungsten", "spins": {"W(tBu)F4": "doublet", "W(tBu)F4⁺": "singlet", "W(tBu)F4⁻": "triplet"}, "in_ωB97M-V_eV": {"adiabatic ionisation energy": 7.96, "adiabatic electron affinity": 1.99}}, {"species": "F", "name": "fluorine atom", "spins": {"F": "doublet", "F⁺": "triplet", "F⁻": "singlet"}, "in_ωB97M-V_eV": {"adiabatic ionisation energy": 17.43, "adiabatic electron affinity": 3.34}}], "thresholds": [{"bond dissociation energy at 0 K": "W(tBu)F5 → W(tBu)F4 + F", "eV": {"ωB97M-V": 4.15, "PBE0-D3(BJ)": 4.16, "r²SCAN-D4": 4.59, "B2GP-PLYP-D3(BJ)": 4.24}, "agreement": "They agree on its sign, and span 0.44 eV (11% of ωB97M-V's).", "of_which_eV": {"zero-point": -0.11, "spin–orbit": -0.05}}, {"dissociative ionisation": "e⁻ + W(tBu)F5 → W(tBu)F4⁺ + F + 2 e⁻", "eV": {"ωB97M-V": 12.11, "PBE0-D3(BJ)": 11.92, "r²SCAN-D4": 12.1, "B2GP-PLYP-D3(BJ)": 12.03}, "agreement": "They agree on its sign, and span 0.19 eV (2% of ωB97M-V's).", "of_which_eV": {"zero-point": -0.09, "spin–orbit": -0.03}, "dissociation_energy_of_W(tBu)F5⁺_into_these_in_ωB97M-V_eV": 4.17}, {"dissociative ionisation": "e⁻ + W(tBu)F5 → W(tBu)F4 + F⁺ + 2 e⁻", "eV": {"ωB97M-V": 21.58, "PBE0-D3(BJ)": 21.59, "r²SCAN-D4": 22.11, "B2GP-PLYP-D3(BJ)": 21.61}, "agreement": "They agree on its sign, and span 0.53 eV (2% of ωB97M-V's).", "of_which_eV": {"zero-point": -0.11, "spin–orbit": -0.05}, "dissociation_energy_of_W(tBu)F5⁺_into_these_in_ωB97M-V_eV": 13.65}, {"dissociative attachment": "e⁻ + W(tBu)F5 → W(tBu)F4⁻ + F", "eV": {"ωB97M-V": 2.16, "PBE0-D3(BJ)": 2.33, "r²SCAN-D4": 2.89, "B2GP-PLYP-D3(BJ)": 2.36}, "agreement": "They agree on its sign, and span 0.73 eV (34% of ωB97M-V's).", "of_which_eV": {"zero-point": -0.18, "spin–orbit": -0.03}, "dissociation_energy_of_W(tBu)F5⁻_into_these_in_ωB97M-V_eV": 5.05}, {"dissociative attachment": "e⁻ + W(tBu)F5 → W(tBu)F4 + F⁻", "eV": {"ωB97M-V": 0.81, "PBE0-D3(BJ)": 0.94, "r²SCAN-D4": 1.3, "B2GP-PLYP-D3(BJ)": 0.89}, "agreement": "They agree on its sign, and span 0.49 eV (60% of ωB97M-V's).", "of_which_eV": {"zero-point": -0.11, "spin–orbit": -0.05}, "dissociation_energy_of_W(tBu)F5⁻_into_these_in_ωB97M-V_eV": 3.71}, {"ion pair": "e⁻ + W(tBu)F5 → W(tBu)F4⁺ + F⁻ + e⁻", "eV": {"ωB97M-V": 8.77, "PBE0-D3(BJ)": 8.7, "r²SCAN-D4": 8.81, "B2GP-PLYP-D3(BJ)": 8.68}, "agreement": "They agree on its sign, and span 0.13 eV (1% of ωB97M-V's).", "of_which_eV": {"zero-point": -0.09, "spin–orbit": -0.03}}]}], "notes": ["In ωB97M-V the lowest dissociative ionisation here is e⁻ + W(tBu)F5 → WF5 + tBu⁺ + 2 e⁻, at 8.28 eV. It's the lowest in the other methods too.", "In ωB97M-V the lowest dissociative attachment here is e⁻ + W(tBu)F5 → WF5⁻ + tBu, at -0.68 eV. It's the lowest in the other methods too."]}, "structures": [{"species": "W(tBu)F5", "spin": "singlet", "in_ωB97X-D3(BJ)": {"parts": [{"part": "W", "count": 1, "Hirshfeld_charge_e": 0.91}, {"part": "tBu", "count": 1, "distances_Å": {"W–C": 2.151}, "Hirshfeld_charge_e": 0.0}, {"part": "F", "count": 4, "distances_Å": {"W–F": 1.855}, "Hirshfeld_charge_e": -0.17}, {"part": "F", "count": 1, "distances_Å": {"W–F": 1.861}, "Hirshfeld_charge_e": -0.19}], "angles_degrees": {"C–W–F": [80, 81, 93, 107, 148], "F–W–F": [80, 81, 83, 84, 85, 99, 110, 111, 161, 165]}, "zero_point_energy_eV": 3.677, "atoms_Å": "W 0.000 0.000 0.000; C 2.664 -1.089 -0.465; C 1.234 -1.657 -0.600; C 0.949 -2.008 -2.070; C 1.044 -2.896 0.272; H 2.921 -0.839 0.574; H 2.831 -0.202 -1.096; H 3.368 -1.867 -0.808; H 1.152 -1.169 -2.751; H -0.091 -2.333 -2.215; H 1.609 -2.844 -2.358; H 1.697 -3.704 -0.100; H 1.303 -2.706 1.322; H 0.005 -3.258 0.223; F 0.715 -0.478 1.643; F -1.404 0.610 1.058; F -1.335 -1.201 -0.498; F -0.146 0.636 -1.726; F 1.121 1.470 0.143"}}, {"species": "W(tBu)F5⁺", "spin": "doublet", "⟨S²⟩_in_ωB97M-V": 0.75, "starts_relaxed": {"by the learned potential": 18, "by DFT": 2}, "in_ωB97X-D3(BJ)": {"parts": [{"part": "W", "count": 1, "Hirshfeld_charge_e": 0.98, "Hirshfeld_spin": 0.78}, {"part": "tBu", "count": 1, "distances_Å": {"W–C": 3.982}, "Hirshfeld_charge_e": 0.82, "Hirshfeld_spin": 0.01}, {"part": "F", "count": 2, "distances_Å": {"W–F": 1.846}, "Hirshfeld_charge_e": -0.16, "Hirshfeld_spin": 0.06}, {"part": "F", "count": 2, "distances_Å": {"W–F": 1.81}, "Hirshfeld_charge_e": -0.13, "Hirshfeld_spin": 0.01}, {"part": "F", "count": 1, "distances_Å": {"W–F": 1.951}, "Hirshfeld_charge_e": -0.21, "Hirshfeld_spin": 0.05}], "angles_degrees": {"C–W–F": [21, 64, 95, 99, 159], "F–W–F": [85, 88, 89, 91, 92, 94, 113, 114, 133, 179]}, "zero_point_energy_eV": 3.551, "atoms_Å": "W 0.000 0.000 0.000; C 2.760 -2.835 -1.333; C 1.413 -3.402 -1.511; C 0.890 -3.614 -2.870; C 0.741 -4.043 -0.368; H 2.916 -2.421 -0.328; H 3.027 -2.120 -2.122; H 3.442 -3.705 -1.436; H 1.230 -2.846 -3.577; H -0.201 -3.734 -2.891; H 1.337 -4.578 -3.193; H 1.123 -5.085 -0.370; H 1.021 -3.597 0.595; H -0.348 -4.102 -0.498; F 1.186 -0.922 1.074; F -1.699 -0.604 0.153; F 0.334 -1.427 -1.288; F 0.790 1.161 -1.138; F -0.312 1.336 1.246"}}, {"species": "W(tBu)F5⁻", "spin": "doublet", "⟨S²⟩_in_ωB97M-V": 0.75, "starts_relaxed": {"by the learned potential": 22, "by DFT": 2}, "in_ωB97X-D3(BJ)": {"parts": [{"part": "W", "count": 1, "Hirshfeld_charge_e": 0.69, "Hirshfeld_spin": 0.8}, {"part": "tBu", "count": 1, "distances_Å": {"W–C": 2.202}, "Hirshfeld_charge_e": -0.39, "Hirshfeld_spin": 0.03}, {"part": "F", "count": 2, "distances_Å": {"W–F": 1.925}, "Hirshfeld_charge_e": -0.27, "Hirshfeld_spin": 0.07}, {"part": "F", "count": 1, "distances_Å": {"W–F": 1.966}, "Hirshfeld_charge_e": -0.33, "Hirshfeld_spin": 0.05}, {"part": "F", "count": 1, "distances_Å": {"W–F": 1.877}, "Hirshfeld_charge_e": -0.21, "Hirshfeld_spin": 0.0}, {"part": "F", "count": 1, "distances_Å": {"W–F": 1.867}, "Hirshfeld_charge_e": -0.21, "Hirshfeld_spin": 0.0}], "angles_degrees": {"C–W–F": [82, 91, 96, 165], "F–W–F": [83, 86, 87, 90, 93, 94, 99, 173, 178]}, "zero_point_energy_eV": 3.587, "atoms_Å": "W 0.000 0.000 0.000; C 2.770 -1.098 -0.668; C 1.318 -1.609 -0.723; C 0.986 -1.989 -2.172; C 1.204 -2.861 0.156; H 3.071 -0.829 0.358; H 2.915 -0.207 -1.300; H 3.465 -1.885 -1.029; H 1.092 -1.129 -2.852; H -0.050 -2.354 -2.259; H 1.659 -2.796 -2.530; H 1.873 -3.665 -0.217; H 1.475 -2.647 1.202; H 0.174 -3.254 0.155; F 0.216 -0.588 1.820; F -1.535 1.099 0.552; F -1.324 -1.277 -0.377; F -0.077 0.783 -1.757; F 1.368 1.221 0.353"}}], "run_times": ["ωB97X-D3(BJ) relaxations of a neutral species, with its vibrations, and its single points in four functionals and with spin–orbit coupling, and its ions at that structure, its Hartree–Fock orbitals and its dipole in small fields, in PySCF (19 atoms): 1,512 s on 16 vCPUs (AMD EPYC).", "search over the ions' shapes, conformers and spins, with the learned potential OrbMol-v2, 4 runs (6 to 19 atoms): 31 to 126 s each on 4 vCPUs (AMD EPYC).", "ωB97X-D3(BJ) relaxations of a cation, with its vibrations, and its single points in four functionals and with spin–orbit coupling, in PySCF (19 atoms): 1,402 s on 16 vCPUs (AMD EPYC).", "ωB97X-D3(BJ) relaxations of an anion, with its vibrations, and its single points in four functionals and with spin–orbit coupling, in PySCF (19 atoms): 2,418 s on 16 vCPUs (AMD EPYC).", "ωB97X-D3(BJ) relaxations of a neutral species, with its vibrations, and its single points in four functionals and with spin–orbit coupling, and its ions at that structure, its Hartree–Fock orbitals and its dipole in small fields, in PySCF, 2 runs (6 to 18 atoms): 899 to 2,788 s each on 8 vCPUs (AMD EPYC).", "ωB97X-D3(BJ) relaxations of a cation, with its vibrations, and its single points in four functionals and with spin–orbit coupling, in PySCF, 2 runs (6 to 18 atoms): 441 to 1,368 s each on 8 vCPUs (AMD EPYC).", "ωB97X-D3(BJ) relaxations of an anion, with its vibrations, and its single points in four functionals and with spin–orbit coupling, in PySCF, 2 runs (6 to 18 atoms): 1,505 to 2,281 s each on 8 vCPUs (AMD EPYC).", "ωB97X-D3(BJ) relaxations of a neutral species, with its vibrations, and its single points in four functionals and with spin–orbit coupling, and its ions at that structure, its Hartree–Fock orbitals and its dipole in small fields, in PySCF, 2 runs (1 to 13 atoms): 14 to 315 s each on 4 vCPUs (AMD EPYC).", "ωB97X-D3(BJ) relaxations of a cation, with its vibrations, and its single points in four functionals and with spin–orbit coupling, in PySCF, 2 runs (1 to 13 atoms): 10 to 149 s each on 4 vCPUs (AMD EPYC).", "ωB97X-D3(BJ) relaxations of an anion, with its vibrations, and its single points in four functionals and with spin–orbit coupling, in PySCF, 2 runs (1 to 13 atoms): 13 to 297 s each on 4 vCPUs (AMD EPYC).", "search over shapes, conformers and spins, with the learned potential OrbMol-v2 (18 atoms): 48 s on 4 vCPUs (AMD EPYC)."]}